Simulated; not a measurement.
{"formula": "Pu(OH)2Br", "space_group": "P2_1/m", "property": "magnetic ground state among collinear orders", "method": {"name": "r²SCAN+U (U = 1 eV on Pu)", "program": "dft", "known_error": "Our tests don't give its error for the magnetic order of a compound of Np or Pu, and it can choose the wrong order, or give one to a crystal that really has none."}, "notes": ["The moments are spins alone, and a site's is that within a sphere whose radius is about 0.4 of its atom's shortest bond.", "The values with spin–orbit coupling rest on a further run, with no atom moved and the spins started along c. All the others leave it out. A small change in an actinide's spin doesn't show that the coupling matters little.", "The moments on plutonium are the spins alone, without the orbital moment, which opposes the spin and is usually as large or larger. The real moments on plutonium, and their order, may be quite different, or they may vanish. With five 5f electrons plutonium's real moment is about 1 μB at most, and with six it is zero, so a larger spin here doesn't mean a larger real moment.", "With spin–orbit coupling a gap in r²SCAN+U is usually too narrow, so it needn't be nearer the real one than the gap without."], "caution": "Some of these results are doubtful; see the notes after them.", "values": {"magnetic_order": "antiferromagnetic", "kind_of_order_is_decided_in_this_method": true, "net_moment_μB_per_formula_unit": 0.0, "site_moments_μB": {"Pu": [4.49, -4.49]}, "with_spin_orbit": {"sizes_of_spin_moments_μB": {"Pu": 4.33}}, "without_it_on_the_same_k_points": {"sizes_of_spin_moments_μB": {"Pu": 4.49}}, "list_of_orders": [{"order": "the ground state's order (spins opposed in none of the Pu–Pu pairs at 3.95 Å, all at 4.01 Å and all at 4.13 Å)", "energy_meV_per_magnetic_atom": -1.9}, {"order": "spins opposed in none of the Pu–Pu pairs at 3.95 Å, all at 4.01 Å and none at 4.13 Å", "energy_meV_per_magnetic_atom": -1.4}, {"order": "spins opposed in all of the Pu–Pu pairs at 3.95 Å, half at 4.01 Å, half at 4.13 Å and all at 7.11 Å", "energy_meV_per_magnetic_atom": -1.1}, {"order": "spins opposed in all of the Pu–Pu pairs at 3.95 Å, half at 4.01 Å, half at 4.13 Å and none at 7.11 Å", "energy_meV_per_magnetic_atom": -0.9}, {"order": "parallel spins", "energy_meV_per_magnetic_atom": 0}]}, "structure": {"cell": {"a": 6.277, "b": 3.952, "c": 7.114, "beta": 113.06}, "sites": [["Pu", "2e", 0.1875, 0.25, 0.3727], ["O", "2e", 0.0722, 0.25, 0.6578], ["O", "2e", 0.6053, 0.25, 0.4302], ["H", "2e", 0.1961, 0.25, 0.7923], ["H", "2e", 0.6121, 0.25, 0.2968], ["Br", "2e", 0.733, 0.25, 0.9432]], "relaxed_in": "r²SCAN+U (U = 1 eV on Pu)", "starting_structure": "a calculated one, made by putting other elements into a structure from the Materials Project or the Crystallography Open Database and relaxing it with the learned potential PET-OMat"}, "ground_state": {"method": "r²SCAN+U", "program": "dft", "energy_above_hull_meV_per_atom": 0}, "notes_on_the_results": {"notes": ["By their coarse meshes of k-points, the list's energies can be several meV off.", "Spins are parallel out to 3.95 Å, and opposed in all of the Pu–Pu pairs at 4.01 Å and in all at 4.12 Å. The spins form (001) layers 1.7 to 4.9 Å apart, two up and two down.", "This is the lowest state found from 12 collinear starts. The list's distances and energies, per Pu, are from rougher runs with fewer k-points, on the structure relaxed from parallel spins. With the two compared states relaxed and with the full k-points, this state lies 0.6 meV per Pu below parallel spins. The list leaves out further states, from −0.1 up.", "The electrons with a U may settle in several states, and this is the lowest that a search found in this cell."]}}